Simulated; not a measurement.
{"formula": "C16H13F6N5O", "space_group": "P1", "property": "orbital make-up of the electronic states", "method": {"name": "r²SCAN+rVV10, with Löwdin's projections of the states", "program": "our DFT code", "known_error": "In our tests on 61 crystals, our DFT code and VASP agreed within 0.05 eV on a centre and 1 point on a share nine times in ten, but another choice of orbitals often changes a share by 10 to 60% of itself, and typically moves a centre by 0.1 eV, or by 0.3 for an early metal's d and 0.7 for a metal's p."}, "notes": ["Our DFT code projects the states on free atoms' orbitals, made orthogonal by Löwdin's method, and our own script averages over energy, so counts and shares are approximate.", "A shell's centre is the mean energy of the middle 80% of its filled states, over all its element's atoms, and its marks are the means around their 10% and 90% points. Its count includes its share of the bonds, so a formally empty shell has one too.", "What a shell has below the lowest energy that is counted, as in the 2s bands of N, O and F, is left out, so its count can be short.", "Energies are from the valence-band top, and states are counted down to −12 eV. A shell may have gaps between its marks, so its centre is a mean and needn't be a level. Weight in a distant band can pull a mark far out, and the centre too.", "The shares of the highest filled and the lowest empty state are means over any states that are degenerate with them. Those within 0.3 eV can differ, since a flatter band nearby can outweigh that state.", "The rest of the states lies in shells that aren't named, such as most elements' outer s, or in no orbital, as between the atoms.", "The remaining notes are on the crystal's structure and ground state.", "In a crystal of molecules, the gap in r²SCAN+rVV10 was typically 35 to 45% narrower than by G₀W₀ in our tests."], "values": {"filled_shells": {"C 2p": {"electrons_per_atom": 2.5, "centre_eV": -5.61, "lower_mark_eV": -9.7, "upper_mark_eV": -1.5}, "H 1s": {"electrons_per_atom": 0.7, "centre_eV": -5.61, "lower_mark_eV": -9.8, "upper_mark_eV": -2.3}, "O 2p": {"electrons_per_atom": 4.7, "centre_eV": -3.06, "lower_mark_eV": -6.6, "upper_mark_eV": -0.7}, "N 2p": {"electrons_per_atom": 3.4, "centre_eV": -4.65, "lower_mark_eV": -9.9, "upper_mark_eV": -0.8}, "F 2p": {"electrons_per_atom": 5.2, "centre_eV": -6.13, "lower_mark_eV": -9.7, "upper_mark_eV": -3.8}}, "shares_within_0.3_eV_of_the_valence_band_top_percent": {"C 2p": 44, "N 2p": 31, "F 2p": 10, "H 1s": 7, "O 2p": 4, "the rest": 4}, "shares_within_0.3_eV_of_the_conduction_band_bottom_percent": {"C 2p": 65, "N 2p": 21, "F 2p": 4, "H 1s": 3, "the rest": 6}, "shares_of_the_highest_filled_state_percent": {"N 2p": 51, "C 2p": 22, "H 1s": 11, "O 2p": 8, "F 2p": 3, "the rest": 6}, "shares_of_the_lowest_empty_state_percent": {"C 2p": 89, "F 2p": 3, "H 1s": 1, "the rest": 7}}, "structure": {"cell": {"a": 4.562, "b": 5.583, "c": 15.084, "alpha": 97.84, "beta": 90.84, "gamma": 91.79}, "sites": [["C", "1a", 0, 0, 0], ["C", "1a", -0.0058, 0.3372, 0.1583], ["C", "1a", 0.0325, 0.9819, 0.3582], ["C", "1a", 0.0827, 0.2904, 0.4861], ["C", "1a", 0.1182, 0.2407, 0.8373], ["C", "1a", 0.161, 0.0691, 0.4403], ["C", "1a", 0.1634, 0.3977, 0.0787], ["C", "1a", 0.2979, 0.2798, 0.9237], ["C", "1a", 0.6919, 0.0291, 0.2283], ["C", "1a", 0.7528, 0.3351, 0.3673], ["C", "1a", 0.7808, 0.9297, 0.6735], ["C", "1a", 0.7798, 0.8826, 0.7685], ["C", "1a", 0.8228, 0.1145, 0.3194], ["C", "1a", 0.8774, 0.9113, 0.9089], ["C", "1a", 0.8758, 0.4265, 0.4498], ["C", "1a", 0.9063, 0.0704, 0.1546], ["H", "1a", 0.0987, 0.8086, 0.3243], ["H", "1a", 0.1028, 0.9661, 0.1636], ["H", "1a", 0.1264, 0.4038, 0.2179], ["H", "1a", 0.1857, 0.8863, 0.0129], ["H", "1a", 0.2605, 0.2275, 0.7795], ["H", "1a", 0.399, 0.4605, 0.9335], ["H", "1a", 0.4728, 0.1499, 0.9208], ["H", "1a", 0.4934, 0.1269, 0.2185], ["H", "1a", 0.6296, 0.8367, 0.2223], ["H", "1a", 0.6814, 0.8238, 0.0611], ["H", "1a", 0.813, 0.5989, 0.4846], ["H", "1a", 0.7945, 0.4424, 0.1601], ["H", "1a", 0.9679, 0.3869, 0.8334], ["O", "1a", 0.3235, 0.5816, 0.0845], ["N", "1a", 0.1184, 0.248, 0.0004], ["N", "1a", 0.6274, 0.709, 0.7988], ["N", "1a", 0.6909, 0.7278, 0.8887], ["N", "1a", 0.7741, 0.9938, 0.066], ["N", "1a", 0.9423, 0.0154, 0.8353], ["F", "1a", 0.0549, 0.9277, 0.6416], ["F", "1a", 0.2111, 0.3717, 0.565], ["F", "1a", 0.3644, 0.9417, 0.4764], ["F", "1a", 0.554, 0.472, 0.3314], ["F", "1a", 0.6185, 0.7624, 0.6222], ["F", "1a", 0.6759, 0.1488, 0.6655]], "relaxed_in": "r²SCAN+rVV10", "starting_structure": "a measured one from the Crystallography Open Database"}, "ground_state": {"method": "r²SCAN+rVV10", "program": "our DFT code", "energy_above_hull_meV_per_atom": 314, "magnetic_order": "none"}, "run_times": {"this_property": ["Our DFT code, r²SCAN+rVV10 single point with density of states (41 atoms, 90 k-points, 480-point k-mesh for the density of states): 2.8 min on 16 vCPUs (AMD EPYC)."]}}